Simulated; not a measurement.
{"formula": "Bi2Se3", "space_group": "P2_1/m", "property": "Seebeck coefficient against doping and temperature", "of": {"carriers": "electrons"}, "method": {"name": "Boltzmann equation at a constant relaxation time, on r²SCAN's bands with spin–orbit coupling and without rVV10", "program": "The DFT code and BoltzTraP2 26.3.1", "known_error": "In our tests on 18 doped crystals with gaps under 1 eV in r²SCAN, it missed 76 measured coefficients by 24 μV/K in the median, and nine in ten by under 100. Our checks add no k-points between the lines that a note describes, so a value can occasionally be off by several times what they show, above all where many bands cross near an edge, as in a supercell."}, "notes": ["The undoped values hang on the gap, and the coefficient above all on the assumption that electrons and holes have the same relaxation time. At 300 K they hold only for a perfect crystal, since a real one's defects can outnumber so few carriers.", "Each mass is that of one parabolic band with as many electrons and the same conductivity or Seebeck coefficient. Those are of the electrons alone, and count the undoped crystal's own among them.", "The values without an axis are for grains of all orientations side by side. In so low a symmetry the axes are the conductivity's principal ones, which are found anew at each doping and temperature.", "While one sign of carrier conducts, the coefficient depends on how the relaxation time changes with energy, and not on its length. The second set of values has scattering in proportion to the density of states, which in doped crystals missed measurements by more, nearly always falling short, and sometimes had the wrong sign.", "The highest power factor is sought among the dopings of 10¹⁷ to 10²¹ per cm³ that give the coefficient the carriers' own sign, and leave the Fermi level within 0.5 eV of the gap.", "Doping only moves the Fermi level in the static crystal's bands, which is crude at 10²¹ per cm³. Phonon drag and polarons are left out, and whether the crystal can be so doped or so heated isn't calculated.", "The remaining notes are on the crystal's structure and ground state.", "The ground state's two gaps alone don't show whether spin–orbit coupling has inverted the bands.", "Without spin–orbit coupling, the gap in r²SCAN+rVV10 of a compound of Pb, Bi or Po can be far wider than the real one, as it is in PbTe and Bi₂Te₃.", "With spin–orbit coupling a gap in r²SCAN+rVV10 is usually too narrow, unless the bands are inverted, so it needn't be nearer the real one than the gap without."], "caution": "Some of these results are doubtful; see the notes after them.", "structure": {"cell": {"a": 7.186, "b": 4.129, "c": 10.518, "beta": 99.43}, "sites": [["Bi", "2e", 0.1417, 0.25, 0.1412], ["Bi", "2e", 0.2668, 0.25, 0.5168], ["Se", "2e", 0.5306, 0.25, 0.3313], ["Se", "2e", 0.7614, 0.25, 0.0248], ["Se", "2e", 0.9483, 0.25, 0.6626]], "relaxed_in": "r²SCAN+rVV10", "starting_structure": "a calculated one from the Open Quantum Materials Database"}, "values": {"net_doping_per_cm3": [1e+18, 1e+19, 1e+20, 1e+21], "seebeck_coefficient_microvolt_per_K": {"300 K": [-313, -165, -101, -11], "600 K": [-375, -305, -158, -35], "900 K": [-164, -259, -200, -63]}, "seebeck_coefficient_with_scattering_by_density_of_states_microvolt_per_K": {"300 K": [-230, -62, 7, 36], "600 K": [-322, -163, -30, 25], "900 K": [-242, -210, -78, 8]}, "seebeck_coefficient_by_axis_microvolt_per_K": {"best conducting": {"300 K": [-326, -184, -115, -4], "600 K": [-408, -328, -172, -20], "900 K": [-222, -293, -207, -43]}, "second": {"300 K": [-300, -140, -69, -41], "600 K": [-293, -258, -120, -90], "900 K": [-9, -158, -173, -123]}, "third": {"300 K": [-302, -156, -89, -11], "600 K": [-389, -291, -146, -36], "900 K": [-188, -268, -198, -67]}}, "conductivity_over_relaxation_time_1e18_per_ohm_m_s": {"300 K": [0.13, 1.1, 7.3, 28], "600 K": [0.12, 0.78, 6.1, 27], "900 K": [0.62, 0.89, 5.0, 26]}, "conductivity_over_relaxation_time_by_axis_1e18_per_ohm_m_s": {"best conducting": {"300 K": [0.18, 1.6, 14, 61], "600 K": [0.2, 1.4, 12, 57], "900 K": [1.1, 1.6, 9.9, 51]}, "second": {"300 K": [0.12, 1.0, 4.5, 13], "600 K": [0.095, 0.57, 3.5, 15], "900 K": [0.46, 0.59, 2.7, 16]}, "third": {"300 K": [0.075, 0.62, 3.8, 9.5], "600 K": [0.063, 0.42, 3.0, 10], "900 K": [0.3, 0.45, 2.5, 10]}}, "undoped_seebeck_coefficient_microvolt_per_K": {"300 K": -492, "600 K": -236, "900 K": -145}, "undoped_seebeck_coefficient_with_scattering_by_density_of_states_microvolt_per_K": {"300 K": -756, "600 K": -368, "900 K": -245}, "undoped_seebeck_coefficient_by_axis_microvolt_per_K": {"best conducting": {"300 K": -472, "600 K": -284, "900 K": -207}, "second": {"300 K": -420, "600 K": -105, "900 K": 14}, "third": {"300 K": -681, "600 K": -305, "900 K": -172}}, "undoped_conductivity_over_relaxation_time_1e18_per_ohm_m_s": {"300 K": 0.0003, "600 K": 0.075, "900 K": 0.6}, "undoped_conductivity_over_relaxation_time_by_axis_1e18_per_ohm_m_s": {"best conducting": {"300 K": 0.00043, "600 K": 0.12, "900 K": 1.1}, "second": {"300 K": 0.0003, "600 K": 0.064, "900 K": 0.46}, "third": {"300 K": 0.00016, "600 K": 0.037, "900 K": 0.29}}, "undoped_carriers_of_each_sign_per_cm3": {"300 K": 1900000000000000.0, "600 K": 7e+17, "900 K": 7.6e+18}, "fermi_level_above_the_conduction_band_bottom_eV": {"300 K": [-0.02, 0.06, 0.17, 0.42], "600 K": [-0.12, -0.01, 0.13, 0.4], "900 K": [-0.13, -0.09, 0.08, 0.38]}, "conductivity_mass_in_electron_masses": {"300 K": [0.22, 0.26, 0.39, 1.0], "600 K": [0.34, 0.36, 0.46, 1.0], "900 K": [0.49, 0.49, 0.56, 1.1]}, "seebeck_mass_in_electron_masses": {"300 K": [0.24, 0.33, 0.79, 0.35], "600 K": [0.5, 0.54, 0.71, 0.58], "900 K": [0.64, 0.65, 0.7, 0.71]}, "highest_power_factor_over_relaxation_time_1e10_W_per_m_K2_s": {"300 K": 7.5, "600 K": 15, "900 K": 21}, "doping_at_that_power_factor_per_cm3": {"300 K": 1e+20, "600 K": 1e+20, "900 K": 2e+20}, "seebeck_coefficient_at_that_power_factor_microvolt_per_K": {"300 K": -103, "600 K": -151, "900 K": -165}, "gap_of_these_bands_eV": 0.47}, "ground_state": {"method": "r²SCAN+rVV10", "program": "dft", "energy_above_hull_meV_per_atom": 36, "magnetic_order": "none"}, "notes_on_the_results": {"notes": ["The undoped crystal's own electrons and holes change the coefficient by 10 μV/K or more up to 10¹⁸ per cm³ at 600 K and up to 10¹⁹ at 900 K, and the second set's often at heavier doping and lower temperature too. Those values hang on the gap, and on giving electrons and holes the same relaxation time. r²SCAN usually makes a gap too narrow. HSE06 gives these bands a gap of 0.62 eV.", "The bands have a gap of 0.47 eV, against a gap of 0.96 eV without spin–orbit coupling.", "Within 0.3 eV of their bottom, the conduction bands have minima at Γ (one valley) and at a point near k = (0.25, 0, 0.39) (2 valleys, 0.13 eV higher). Here k is in the reciprocal axes of the conventional cell. Valleys with a barrier of under 15 meV between them count as one. Where two bands cross, the interpolation can make the crossing look like a valley.", "The sums count the calculated bands' states within 1.2 eV of the band edges, with BoltzTraP2's limit on the Fermi function's argument (fd._FD_XMAX) set to 60. For the second set, our script finds the mean squared velocity at each energy in bins of 0.005 meV, on up to eight randomly shifted k-meshes.", "BoltzTraP2 interpolated the bands from 1,118 k-points that symmetry leaves distinct, and misses further points near the edges by about 1 meV. The crystal's lattice planes lie up to 10.4 Å apart, so each k-point near a band edge was put on a line of 12 across the zone, at right angles to those planes. As a check, the sums were repeated with lines of half as many, and with a Fourier series that is smoother from one line to the next, each time with other random shifts. That changes the given tables of Seebeck coefficients and conductivities by 1% or less, with a coefficient's size taken as at least 86 μV/K and at most 500.", "The remaining notes are on the crystal's structure and ground state.", "The crystal lies 36 meV per atom above another structure of this formula, a measured one (COD 9011965) in space group R-3m."]}, "run_times": {"this_property": ["r²SCAN single point, 2 runs (10 atoms): 13 s (36 k-points) and 19 s (144 k-points) on 4 vCPUs (AMD EPYC).", "r²SCAN single point with band energies (10 atoms, 36 k-points, bands at 89 k-points): 12 s on 16 vCPUs (AMD EPYC).", "r²SCAN single point with band energies (10 atoms, 36 k-points, bands at 36 k-points): 18 s on 4 vCPUs (AMD EPYC).", "r²SCAN+SOC single point with band energies, 4 runs (10 atoms, 36 k-points): from 13 s (bands at 5 k-points) to 2.0 min (bands at 220 k-points) on 16 vCPUs (Intel Xeon), summing to 4.4 min.", "r²SCAN+SOC single point with band energies, 3 runs (10 atoms, 36 k-points, bands at 225 k-points): 2.4 to 2.6 min each on 16 vCPUs (Intel Xeon), summing to 7.7 min.", "BoltzTraP2, band interpolation and Boltzmann transport, 3 runs (10 atoms, 10 bands): from 26 s to 45 s (both of those: 1,118 irreducible k-points) on 4 vCPUs (AMD EPYC), summing to 1.8 min.", "BoltzTraP2, band interpolation and search for valleys (10 atoms, 10 bands, 449 irreducible k-points): 17 s on 4 vCPUs (AMD EPYC).", "Together these used 3.5 vCPU-hours."]}}